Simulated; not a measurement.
{"formula": "RbK2PdF5", "space_group": "P4/mbm", "property": "refractive index and optical absorption", "method": {"name": "r²SCAN by independent particles, moved to HSE06's gap, without excitons, local fields, phonons or spin–orbit coupling", "program": "dft", "known_error": "In our tests on 54 crystals with direct gaps over 1.2 eV, it missed the refractive index measured below the gap by 3% on average, while Abbe numbers were about a quarter too high, and absorption near the edge was often only half the measured."}, "notes": ["If this gap lies between the filled and the empty d levels of Pd, excitations within that shell can absorb light far below it.", "The onsets share the error of HSE06's gap. We have no test on such crystals, and in our tests on nine compounds of Pd, Pt or Ir without moments, none an oxide, fluoride or chloride, HSE06 missed the measured gap by 0.3 eV on average, either way.", "The remaining notes are on the crystal's structure and ground state.", "In our tests on compounds of Rh, Ir, Pd, Pt or Au with oxygen or a halogen, the gap in r²SCAN was typically 30 to 50% narrower than HSE06's, which may itself be too wide."], "caution": "Some of these results are doubtful; see the notes after them.", "values": {"refractive_index_at_long_wavelengths": 1.52, "electronic_permittivity": 2.3, "refractive_index_at_589_nm": 1.53, "refractive_index_at_589_nm_by_polarisation": {"across c": 1.52, "along c": 1.54}, "birefringence_at_long_wavelengths": 0.024, "birefringence_at_589_nm": 0.026, "abbe_number": 60, "onset_of_direct_absorption_at_1_per_μm_eV": 5.27, "onset_above_band_gap_eV": 0.57, "onset_of_direct_absorption_at_10_per_μm_eV": 7.5, "direct_absorption_at_589_nm_per_μm": 0, "efficiency_of_an_ideal_solar_cell_0.5_μm_thick_by_direct_absorption_percent": 0.0}, "structure": {"cell": {"a": 7.154, "c": 6.215}, "sites": [["Rb", "2a", 0, 0, 0], ["K", "4h", 0.1725, 0.6725, 0.5], ["Pd", "2d", 0, 0.5, 0], ["F", "2b", 0, 0, 0.5], ["F", "8k", 0.363, 0.863, 0.2224]], "relaxed_in": "r²SCAN", "starting_structure": "a calculated one from the Materials Project"}, "ground_state": {"method": "r²SCAN", "program": "dft", "energy_above_hull_meV_per_atom": 0, "magnetic_order": "none"}, "notes_on_the_results": {"notes": ["Every transition is moved up by 1.92 eV, which makes the least direct gap 4.71 eV, as in HSE06. That is also its band gap, to within 0.02 eV.", "The transition across r²SCAN's least direct gap, at A, is forbidden or nearly so: its Kane energy 2|p|²/m is under 0.01 eV. The first transition at that point whose mean Kane energy is 1 eV or more lies 2.93 eV higher.", "Direct absorption that is under 1 per μm, but can still matter in a thick piece, begins at the least direct gap of 4.71 eV.", "Some polarisation reaches 1 per μm at 4.80 eV, but from 4.84 to 5.26 eV none does, and only at 5.28 eV do they all. By axis, it is first reached at 4.80 eV across c and 5.28 eV along c. In between, the strongest absorption falls back to 0.02 per μm, at 5.20 eV.", "Up to 12 eV, the mean ε₂, smoothed, has peaks of 0.19 at 5.4 eV, 2.2 at 7.6 eV, 8.1 at 8.4 eV and 1.3 at 9.3 eV.", "Spin–orbit coupling, which is left out, narrows the least direct gap by 0.08 eV, and may move the onsets by as much.", "A weaker band lies below the main absorption, and the onset at 1 per μm may be either's."]}, "run_times": {"this_property": ["HSE06 single point with band energies (18 atoms, 36 k-points, bands at 4 k-points): 32 s on 16 vCPUs (AMD EPYC).", "r²SCAN single point with independent-particle optics, 2 runs (18 atoms, 48 k-points): 17 s (1 k-point for the optics, 42 empty bands) and 7.4 min (74 empty bands) on 4 vCPUs (AMD EPYC).", "Together these used 39 vCPU-minutes."]}}